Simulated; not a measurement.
{"formula": "ZnAs2O4", "space_group": "P4_2/mbc", "property": "refractive index and optical absorption", "method": {"name": "r²SCAN by independent particles, moved to HSE06's gap, without excitons, local fields, phonons or spin–orbit coupling", "program": "dft", "known_error": "In our tests on 54 crystals with direct gaps over 1.2 eV, it missed the refractive index measured below the gap by 3% on average, while Abbe numbers were about a quarter too high, and absorption near the edge was often only half the measured."}, "notes": ["The remaining notes are on the crystal's structure and ground state.", "The gap in r²SCAN is typically 20 to 30% too narrow, by our tests."], "values": {"refractive_index_at_long_wavelengths": 1.95, "electronic_permittivity": 3.81, "refractive_index_at_589_nm": 2.0, "refractive_index_at_589_nm_by_polarisation": {"across c": 1.96, "along c": 2.07}, "birefringence_at_long_wavelengths": 0.096, "birefringence_at_589_nm": 0.107, "abbe_number": 27, "onset_of_direct_absorption_at_1_per_μm_eV": 4.53, "onset_above_band_gap_eV": 0.34, "onset_of_direct_absorption_at_10_per_μm_eV": 4.86, "direct_absorption_at_589_nm_per_μm": 0, "efficiency_of_an_ideal_solar_cell_0.5_μm_thick_by_direct_absorption_percent": 0.0}, "measured": ["Measured on ZnAs2O4 (leiteite, P21/c): refractive index 1.87 (single crystal, at 589 nm, least principal value).", "Measured on ZnAs2O4 (leiteite, P21/c): refractive index 1.98 (single crystal, at 589 nm, greatest principal value).", "Measured on ZnAs2O4 (leiteite, P21/c): refractive index 1.88 (single crystal, at 589 nm, middle principal value)."], "structure": {"cell": {"a": 8.404, "c": 5.656}, "sites": [["Zn", "4d", 0, 0.5, 0.25], ["As", "8h", 0.1698, 0.1911, 0], ["O", "8g", 0.1871, 0.6871, 0.25], ["O", "8h", 0.137, 0.3955, 0]], "relaxed_in": "r²SCAN", "starting_structure": "a calculated one from the Alexandria database"}, "ground_state": {"method": "r²SCAN", "program": "dft", "energy_above_hull_meV_per_atom": 20, "magnetic_order": "none"}, "notes_on_the_results": {"notes": ["Every transition is moved up by 0.81 eV, which makes the least direct gap 4.26 eV, as in HSE06. The band gap in HSE06 is 4.19 eV, and without phonons nothing is absorbed between the two.", "The transition across r²SCAN's least direct gap, at Γ, is forbidden or nearly so: its Kane energy 2|p|²/m is under 0.01 eV. The first transition at that point whose mean Kane energy is 1 eV or more lies 0.25 eV higher.", "Some polarisation reaches 1 per μm at 4.51 eV, and at 4.74 eV all of them do, a spread of 0.23 eV. By axis, it is first reached at 4.51 eV across c and 4.74 eV along c.", "Up to 11 eV, the mean ε₂, smoothed by 0.1 eV, has peaks of 6.4 at 6.1 eV and 4.0 at 9.4 eV.", "The onsets share the error of HSE06's gap. In our tests on crystals other than halides to which it gave 4 to 6 eV, HSE06 missed 14 measured band gaps by 0.4 eV on average, nearly always too narrow, and 28 edges of absorption by as much, either way.", "The remaining notes are on the crystal's structure and ground state.", "The crystal lies 20 meV per atom above another structure of this formula, a measured one (COD 9001071) in space group P2_1/c."]}, "run_times": {"this_property": ["HSE06 single point (28 atoms, 16 k-points): 16 s on 16 vCPUs (AMD EPYC).", "r²SCAN single point with independent-particle optics (28 atoms, 54 k-points, 217 bands, k·p interpolation between the k-points): 97 s on 4 vCPUs (AMD EPYC).", "r²SCAN single point with independent-particle optics (28 atoms, 54 k-points, 1 k-point for the optics, 45 empty bands): 35 s on 4 vCPUs (AMD EPYC).", "Together these used 13 vCPU-minutes."]}}